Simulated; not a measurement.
{"formula": "Zr3MnAl3Ge2", "space_group": "P-62m", "property": "magnetocrystalline anisotropy and orbital moments", "method": {"name": "r²SCAN with spin–orbit coupling, in the projected form, by second variation, summed by tetrahedra", "program": "dft", "known_error": "On 20 ferromagnetic metals in our tests, given their measured structures and orders, it had the measured easy direction for 16 and the anisotropy constant within a factor of two for 10, but another order can reverse its sign. r²SCAN has no unique form for spins that can tilt. On 60 random magnets with small cells, in the DFT code but with smearing, older PAW data and coarser k-meshes, the spin–orbit part in its multicollinear form, which we trust less, differed from the projected form's by a median of 21%, and had the other sign for 6. In the projected form, second variation came within 10% of self-consistent runs for 56 of the 58 of those that had both."}, "notes": ["The anisotropy is for 0 K, and includes the dipolar energy. We haven't tested the orbital moments against measurements.", "The remaining notes are on the crystal's structure and ground state.", "r²SCAN can give a metal moments that are too large, or that the real one lacks, and can choose the wrong order."], "values": {"anisotropy_constant_MJ_per_m3": 0.05, "anisotropy_energy_meV_per_magnetic_atom": 0.049, "easy_axis": "[210]", "hard_axis": "b", "direction_is_clear_of_the_k_point_error": true, "orbital_moments_μB": {"spins along [210]": {"Zr": -0.002, "Mn": 0.02}, "spins along c": {"Zr": -0.012, "Mn": 0.028}}}, "structure": {"cell": {"a": 6.678, "c": 4}, "sites": [["Zr", "3f", 0.4012, 0, 0], ["Mn", "1a", 0, 0, 0], ["Al", "3g", 0.7681, 0, 0.5], ["Ge", "2d", "1/3", "2/3", 0.5]], "relaxed_in": "r²SCAN", "starting_structure": "a calculated one from the Alexandria database"}, "ground_state": {"method": "r²SCAN", "program": "dft", "energy_above_hull_meV_per_atom": 70, "magnetic_order": "antiferromagnetic"}, "notes_on_the_results": {"notes": ["In the calculated order, spins are opposed in all of the Mn–Mn pairs at 4.00 Å. The real crystal's pattern can be another.", "Spin–orbit coupling is added to the collinear state by second variation. In r²SCAN the spin moments within atomic spheres are Zr ±0.16 and ±0.12; Mn ±1.85 μB.", "The easiest direction is [210]. Spins along c cost 0.049 meV per magnetic atom more, and along b, the hardest, 0.228. The barrier between the first two is K = 0.050 MJ/m³, to within about 0.016 from the k-points and how they are summed. The order has less symmetry than the crystal, and this is for the domain whose spins are reversed by the shortest step along [110] and kept by that along b.", "In meV per magnetic atom, the energy along c less that along [210] is made of +0.055 from spin–orbit coupling in second variation with smearing, −0.006 from removing the smearing and +0.000 from the dipolar fields between the atoms (without a sample's shape). Half the change in each element's spin–orbit energy is Zr −0.008, Mn +0.057, Al −0.006, Ge +0.016. That splits what two elements cause together equally between them, and would add up to the first part if second order were exact.", "Orbital moments are means over a site's atoms, projected on orthogonalised (Löwdin) atomic orbitals, in second variation, and positive where parallel to the atom's spin.", "The dipolar part is summed over the spin density of the run without spin–orbit coupling. It leaves out each atom's field on itself, taking an atom to be all the points that lie nearest to it. With touching spheres as the atoms, it would be +0.001 meV per magnetic atom, in place of +0.000.", "In its projected form, r²SCAN sees the spin density only along the direction that is being tested, so a tilt of the spins away from that direction has no exchange field.", "The finest k-mesh has 1,440 points. The directions' energies are summed on it by tetrahedra, which have no smearing but converge more slowly with the k-mesh. The density, the spin and orbital moments and the elements' shares have a Gaussian smearing of 0.1 eV. The PAW data and the cutoff, of 528 eV, are the defaults of the DFT code."]}, "run_times": {"this_property": ["r²SCAN single point (18 atoms, 180 k-points, spin-polarised): 52 s on 8 vCPUs (Intel Xeon).", "NumPy and SciPy, dipolar sum over the spin density: 8 s on 8 vCPUs (Intel Xeon).", "r²SCAN single point with force-theorem magnetic anisotropy, continued from the converged state (18 atoms, 180 k-points, 1,440-point k-mesh for the non-self-consistent bands, spin-polarised): 8.9 min on 8 vCPUs (Intel Xeon).", "Together these used 79 vCPU-minutes."]}}